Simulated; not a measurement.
{"formula": "Li2Si2O5", "space_group": "Pbcn", "property": "electronic permittivity and Born charges", "method": {"name": "HSE06 perturbation theory, with the ions held, on the structure from r²SCAN", "program": "dft", "known_error": "In our tests of HSE06 on 19 crystals without moments, the electronic permittivity was typically 2% from the measured one, and at worst 35% too low."}, "notes": ["The indices and the reflectance, at normal incidence, hold well below the gap and above the vibrations, and the polarisability is by Clausius and Mossotti's relation. A single permittivity is a mean over directions, and the single index and the reflectance follow from the mean electronic permittivity. The principal indices are listed lowest first, and the birefringence is their spread.", "Tensors have x along a and y in the plane of a and b, and a Born tensor is that of the atom at its site's listed position, with a row for each direction of the field. An element's sites are numbered in the structure's order.", "The structure's stability wasn't tested in HSE06.", "The remaining notes are on the crystal's structure and ground state.", "The gap in r²SCAN is typically 20 to 30% too narrow, by our tests."], "structure": {"cell": {"a": 5.66, "b": 4.789, "c": 14.639}, "sites": [["Li", "8d", 0.0983, 0.192, 0.0509], ["Si", "8d", 0.0937, 0.3072, 0.8519], ["O", "4c", 0, 0.7568, 0.25], ["O", "8d", 0.0763, 0.2111, 0.5681], ["O", "8d", 0.1495, 0.3561, 0.3614]], "relaxed_in": "r²SCAN", "starting_structure": "a measured one from the Crystallography Open Database"}, "values": {"electronic_permittivity": 2.41, "refractive_index": 1.55, "principal_refractive_indices": [1.538, 1.557, 1.558], "birefringence": 0.021, "reflectance_below_the_gap": 0.047, "electronic_polarisability_Å3_per_formula_unit": 7.56, "electronic_permittivity_tensor": [[2.36, 0, 0], [0, 2.43, 0], [0, 0, 2.42]], "born_charges_e": [{"site": "Li", "mean": 1.05, "tensor": [[1.06, 0.02, -0.05], [-0.04, 1.04, 0.02], [0.05, 0, 1.03]]}, {"site": "Si", "mean": 3.17, "tensor": [[3.0, 0.25, 0.17], [-0.23, 3.24, -0.05], [0.1, 0.05, 3.27]]}, {"site": "O1", "mean": -1.75, "tensor": [[-1.3, 0, -0.79], [0, -1.11, 0], [-0.6, 0, -2.83]]}, {"site": "O2", "mean": -1.62, "tensor": [[-1.66, 0.11, 0.31], [0.03, -1.48, -0.12], [0.27, -0.17, -1.73]]}, {"site": "O3", "mean": -1.72, "tensor": [[-1.75, 0.58, 0.09], [0.61, -2.24, 0.04], [0.09, 0.09, -1.16]]}]}, "measured": ["Measured on Li2Si2O5 (phase not stated): refractive index 1.55 (approximate).", "Measured on Li2Si2O5 (phase not stated): refractive index 1.55."], "ground_state": {"method": "r²SCAN", "program": "dft", "energy_above_hull_meV_per_atom": 2, "magnetic_order": "none"}, "run_times": {"this_property": ["HSE06 single point (36 atoms, 9 k-points): 22 s on 16 vCPUs (Intel Xeon).", "HSE06 DFPT permittivity and Born charges with their ground state (36 atoms, 9 k-points, further k-points of its own for the field's response): 72 s on 16 vCPUs (Intel Xeon).", "Together these used 25 vCPU-minutes."]}}